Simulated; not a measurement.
{"material": "amorphous Al₇₄Zr₂₆ oxynitride with 41% N", "family": "amorphous high-κ oxides", "design": {"base": "Al", "second": "Zr", "second_percent": 26, "third": null, "third_percent": 0, "fourth": null, "fourth_percent": 0, "nitrogen": 41}, "nominal_atomic_percent": {"Al": 31.45, "N": 23.57, "O": 33.92, "Zr": 11.05}, "method": "One cell of this glass, which learned potentials quenched from the melt and DFT then relaxed. One cell's values scatter about the glass's. Springs kept the hot anions from pairing. So fast a quench leaves more disorder than a real glass has, and the composition may really crystallise or unmix. VASP then calculated the cells in r²SCAN+rVV10 at one k-point, without spin. A cell counts as relaxed if no force is over 0.15 eV/Å. A learned potential proposes how the ions follow a strain or a field, and directions in which it slides are pinned. That can leave one cell's modulus a fifth too high. The moduli are Voigt's averages, an upper bound. Neighbours are counted within 1.32 times the cation's usual distance to its three nearest anions, and their means are over the cations. The mean bond length averages each kind of bond's median. The formation energy is from the elements' crystals and molecules, whose runs had their own cutoff and k-meshes, with no correction. The electrons' responses are plain r²SCAN's. The spectrum is of independent electrons on a finer mesh, with the empty bands raised by HSE06's shift. Tauc's line is fitted where α is 30,000 to 200,000 per cm, and no gap is given where it ends well below the cells' lowest transitions. The index is at 633 nm, from ε∞ in a finite field, with that spectrum's dispersion.", "check_against_measurements": {"summary": "Against measurements on dense films and bulk glasses of oxides and oxynitrides, this method's mean error, and its root-mean-square error in a change, were: density 1% low and 5% (45 cases); Young's modulus 18% low and 21% (29 cases); index 1% high and 3% (34 cases); dielectric constant κ 3% low and 37% (76 cases); Tauc gap 13% low and 23% (31 cases, and 1 with no value). Over amorphous materials of all sorts, they were 1% high and 2% for 50 bond lengths, and 1% high and 13% for 53 coordination numbers. No formation energy or thermal conductivity was compared.", "properties": {"density": {"bar": "met", "least_change_taken_as_resolved": "12%"}, "Young's modulus": {"bar": "missed, with an error in a change of 21% (23% among films), against a bar of 11% and 64% for predicting no change", "least_change_taken_as_resolved": "26%"}, "refractive index": {"bar": "missed, with an error in a change of 4.1% among films, against a bar of 3.5% and 19% for predicting no change", "least_change_taken_as_resolved": "7%"}, "dielectric constant κ": {"bar": "missed, with an error in a change of 37% (45% among films), against a bar of 15% and 90% for predicting no change", "least_change_taken_as_resolved": "57%"}, "Tauc gap": {"bar": "missed, with an error in a change of 23%, against a bar of 9% and 39% for predicting no change", "least_change_taken_as_resolved": "26%"}, "mean bond length": {"bar": "missed, with an error in a change of 2.7% among films, against a bar of 2% and 22% for predicting no change", "least_change_taken_as_resolved": "4%"}, "mean coordination number": {"bar": "missed, with an error in a change of 13% (15% among films), against a bar of 10% and 69% for predicting no change", "least_change_taken_as_resolved": "17%"}}}, "atoms_in_the_cell": {"Al": 31, "N": 23, "O": 34, "Zr": 11}, "density_g_per_cm3": 3.839, "youngs_modulus_gpa": 163.045, "mean_coordination": 4.619, "mean_bond_length_angstrom": 1.938, "formation_energy_ev_per_atom": -2.505, "static_dielectric_constant": 13.013, "refractive_index": 2.05, "tauc_gap_ev": 4.124, "bulk_modulus_gpa": 132.98, "shear_modulus_gpa": 62.92, "electronic_dielectric_constant": 4.043, "hse06_gap_between_levels_at_gamma_ev": 4.438, "failures": [], "structure_from_the_learned_potential": {"cubic_cell_side_angstrom": 10.555, "positions_angstrom": {"Al": [[6.516, 4.691, 7.307], [9.487, 1.174, 7.762], [5.95, 3.738, 0.158], [7.64, 3.66, 2.803], [7.422, 2.663, 5.577], [8.594, 7.499, 7.628], [5.521, 7.137, 7.968], [1.413, 1.735, 0.311], [2.878, 10.023, 5.202], [1.562, 0.739, 7.815], [0.262, 8.645, 8.452], [1.718, 4.954, 10.357], [2.759, 7.089, 9.328], [5.56, 9.048, 3.355], [3.533, 2.458, 9.508], [0.063, 3.263, 2.75], [5.61, 1.456, 3.635], [0.352, 5.534, 7.623], [3.487, 10.432, 1.642], [8.207, 0.454, 3.334], [3.2, 4.878, 7.272], [2.774, 2.326, 3.198], [0.502, 0.748, 4.94], [9.297, 1.231, 0.409], [6.977, 1.978, 8.317], [7.802, 8.095, 4.698], [9.088, 5.143, 4.948], [5.115, 8.323, 0.328], [2.146, 5.17, 4.4], [0.724, 3.251, 5.776], [4.929, 4.503, 2.985]], "N": [[7.397, 2.077, 3.808], [5.188, 0.177, 2.375], [0.19, 4.962, 5.815], [3.791, 5.764, 3.711], [9.192, 6.959, 4.463], [1.205, 6.583, 3.398], [4.397, 2.825, 3.791], [4.493, 7.637, 9.345], [2.304, 9.113, 2.077], [7.188, 9.727, 4.132], [9.639, 8.184, 1.687], [4.906, 5.677, 6.973], [0.439, 1.729, 6.717], [10.348, 2.626, 1.016], [9.274, 4.424, 3.196], [7.947, 1.295, 6.73], [6.743, 9.029, 0.192], [10.384, 7.275, 7.266], [3.104, 0.266, 6.85], [5.782, 0.492, 8.403], [8.575, 1.731, 9.364], [2.016, 5.541, 8.555], [2.424, 1.014, 9.392]], "O": [[8.284, 5.861, 0.656], [5.933, 2.993, 6.583], [0.208, 0.189, 0.421], [5.058, 2.219, 10.433], [5.257, 0.725, 5.275], [7.908, 4.362, 6.065], [0.226, 5.219, 0.709], [7.203, 6.459, 8.002], [9.956, 0.082, 3.638], [2.446, 1.34, 1.756], [6.54, 4.731, 3.549], [2.545, 3.816, 5.78], [3.7, 3.233, 7.926], [9.156, 8.341, 9.124], [5.201, 8.619, 6.981], [6.678, 3.802, 8.947], [7.426, 3.295, 1.044], [7.929, 8.614, 6.456], [3.96, 8.846, 4.438], [2.337, 1.039, 4.428], [0.093, 2.392, 4.314], [0.03, 10.319, 8.101], [1.943, 8.566, 8.897], [2.433, 6.496, 5.869], [1.762, 3.8, 3.116], [6.188, 7.449, 4.371], [2.335, 3.347, 10.505], [4.272, 9.964, 0.106], [8.114, 0.532, 1.526], [4.887, 7.926, 2.017], [4.942, 4.641, 1.212], [9.854, 4.614, 8.694], [2.532, 6.432, 0.439], [1.146, 9.458, 5.223]], "Zr": [[4.497, 6.908, 5.243], [9.142, 4.114, 10.433], [0.382, 9.643, 2.068], [8.301, 7.81, 0.267], [4.04, 2.195, 6.094], [9.982, 6.267, 2.397], [2.92, 7.158, 2.278], [0.576, 7.427, 5.286], [6.259, 0.425, 0.427], [4.039, 9.905, 8.539], [6.591, 10.21, 6.433]]}}, "structure_relaxed_by_dft": {"cubic_cell_side_angstrom": 10.538, "positions_angstrom": {"Al": [[6.524, 4.689, 7.298], [9.486, 1.19, 7.748], [5.954, 3.741, 0.162], [7.63, 3.651, 2.791], [7.42, 2.661, 5.576], [8.585, 7.486, 7.608], [5.512, 7.125, 7.975], [1.409, 1.712, 0.319], [2.885, 10.033, 5.197], [1.575, 0.741, 7.808], [0.254, 8.64, 8.452], [1.687, 4.93, 10.336], [2.752, 7.065, 9.322], [5.546, 9.039, 3.367], [3.529, 2.439, 9.515], [0.063, 3.254, 2.736], [5.607, 1.472, 3.632], [0.364, 5.517, 7.583], [3.473, 10.414, 1.653], [8.197, 0.447, 3.338], [3.229, 4.833, 7.305], [2.779, 2.346, 3.196], [0.502, 0.748, 4.939], [9.289, 1.204, 0.409], [6.969, 1.97, 8.316], [7.777, 8.074, 4.683], [9.088, 5.142, 4.924], [5.107, 8.314, 0.338], [2.108, 5.186, 4.417], [0.74, 3.251, 5.748], [4.919, 4.526, 2.972]], "N": [[7.394, 2.077, 3.809], [5.178, 0.187, 2.379], [0.239, 4.98, 5.748], [3.77, 5.761, 3.729], [9.175, 6.95, 4.443], [1.195, 6.599, 3.387], [4.404, 2.845, 3.795], [4.483, 7.61, 9.354], [2.287, 9.1, 2.099], [7.175, 9.708, 4.127], [9.596, 8.139, 1.635], [4.896, 5.664, 6.983], [0.458, 1.753, 6.719], [10.334, 2.598, 1.014], [9.262, 4.419, 3.175], [7.94, 1.293, 6.731], [6.736, 9.022, 0.21], [10.372, 7.258, 7.259], [3.118, 0.284, 6.847], [5.794, 0.466, 8.408], [8.581, 1.742, 9.353], [2.015, 5.517, 8.536], [2.432, 0.985, 9.394]], "O": [[8.159, 5.775, 0.541], [5.938, 3.006, 6.58], [0.212, 0.164, 0.404], [5.065, 2.217, 10.408], [5.267, 0.739, 5.263], [7.916, 4.366, 6.051], [0.175, 5.202, 0.664], [7.195, 6.45, 7.987], [9.937, 0.052, 3.647], [2.45, 1.345, 1.765], [6.538, 4.748, 3.503], [2.561, 3.841, 5.797], [3.712, 3.201, 7.937], [9.13, 8.34, 9.1], [5.188, 8.598, 6.984], [6.691, 3.803, 8.945], [7.405, 3.233, 1.049], [7.925, 8.599, 6.44], [3.969, 8.869, 4.436], [2.344, 1.073, 4.442], [0.081, 2.382, 4.303], [0.037, 10.306, 8.06], [1.929, 8.538, 8.9], [2.415, 6.596, 5.841], [1.75, 3.808, 3.135], [6.161, 7.426, 4.368], [2.322, 3.331, 10.487], [4.266, 9.947, 0.123], [8.108, 0.52, 1.533], [4.871, 7.924, 2.025], [4.92, 4.65, 1.191], [9.848, 4.565, 8.618], [2.496, 6.408, 0.441], [1.147, 9.487, 5.239]], "Zr": [[4.465, 6.919, 5.264], [9.099, 4.054, 10.356], [0.357, 9.603, 2.055], [8.247, 7.731, 0.223], [4.041, 2.197, 6.085], [9.982, 6.254, 2.39], [2.925, 7.14, 2.274], [0.568, 7.46, 5.281], [6.254, 0.429, 0.45], [4.037, 9.891, 8.546], [6.59, 10.191, 6.423]]}}, "run_times": ["melt and quench on the learned potential PET-MAD-S 1.6 (with VASP's single points, to correct its pressure), 6 runs (99 to 101 atoms): 7,400 to 7,930 s each on 4 vCPUs (AMD EPYC).", "r²SCAN+rVV10 relaxation in VASP, 6 runs (99 to 101 atoms): 321 to 449 s each on 16 vCPUs (AMD EPYC).", "r²SCAN response to a field in VASP, 4 runs (99 to 101 atoms): 781 to 2,261 s each on 16 vCPUs (AMD EPYC, Intel Xeon).", "r²SCAN+rVV10 force constants in VASP, 4 runs (99 to 101 atoms): 498 to 1,844 s each on 16 vCPUs (AMD EPYC).", "r²SCAN+rVV10 elastic constants in VASP, 6 runs (99 to 101 atoms): 579 to 1,043 s each on 16 vCPUs (AMD EPYC, Intel Xeon).", "HSE06 levels in VASP, 4 runs (99 to 101 atoms): 144 to 216 s each on 16 vCPUs (AMD EPYC, Intel Xeon).", "r²SCAN optical spectrum in VASP, 4 runs (99 to 101 atoms): 407 to 771 s each on 16 vCPUs (AMD EPYC)."]}